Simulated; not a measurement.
{"formula": "Sr2PdIn", "space_group": "R3m", "property": "electric field gradients and quadrupole couplings", "method": {"name": "r²SCAN+rVV10", "program": "our DFT code", "known_error": "In our tests on 74 crystals, 83 quadrupole couplings of various elements lay typically 10% from the measured ones, and within 25% four times in five, though small ones can be far off."}, "notes": ["The gradients are for atoms at rest. Vzz is the tensor's principal value of largest size. A coupling is the size of eQVzz/h, for the isotope's tabulated quadrupole moment Q (Stone, IAEA, INDC(NDS)-0833, 2021). A site's number counts its element's sites in the structure's order.", "Spin–orbit coupling is left out, which can move the gradients at and beside In. In our tests it moved some heavy elements' by next to nothing, and Bi's in Bi₂Se₃ by over half.", "The gradient at Pd is what is left of large parts that cancel. In our repeats of gradients over 0.3 × 10²¹ V/m² that passed our other checks, our DFT code's and VASP's sizes differed by over a quarter at 3 of 36 sites of Pd and 12 of 55 of Pt."], "caution": "Some of these results are doubtful; see the notes after them.", "structure": {"cell": {"a": 4.651, "c": 23.405}, "sites": [["Sr", "3a", 0, 0, 0], ["Sr", "3a", 0, 0, 0.1741], ["Pd", "3a", 0, 0, 0.4197], ["In", "3a", 0, 0, 0.7538]], "relaxed_in": "r²SCAN+rVV10", "starting_structure": "a calculated one from the Alexandria database"}, "values": {"sites": {"Sr1": {"Vzz_1e21_V_per_m2": 0.7, "asymmetry": 0.0, "isotope": "87Sr", "quadrupole_coupling_size_MHz": 5.17, "highest_NQR_line_MHz": 0.861}, "Sr2": {"Vzz_1e21_V_per_m2": 1.22, "asymmetry": 0.0, "isotope": "87Sr", "quadrupole_coupling_size_MHz": 9.02, "highest_NQR_line_MHz": 1.5}, "Pd": {"Vzz_1e21_V_per_m2": 7.26, "asymmetry": 0.0, "isotope": "105Pd", "quadrupole_coupling_size_MHz": 116, "highest_NQR_line_MHz": 34.8}, "In": {"Vzz_1e21_V_per_m2": 14.3, "asymmetry": 0.0, "Vzz_axis": "along c", "isotope": "115In", "quadrupole_coupling_size_MHz": 266, "highest_NQR_line_MHz": 44.4}}}, "ground_state": {"method": "r²SCAN+rVV10", "program": "our DFT code", "energy_above_hull_meV_per_atom": 114, "magnetic_order": "none"}, "notes_on_the_results": {"notes": ["By Löwdin's projections, In's p orbital along the axis of Vzz holds 0.86 electrons, and the two across it 0.78 each on average. These counts move charge from anions to cations, so they compare only between sites with like neighbours, and to about 0.03 electron. In our tests an imbalance of under 0.2 electron followed the gradient poorly.", "At Sr1, Sr2 and Pd, a coarser mesh of k-points may change the gradient by up to a quarter, or by 0.04 × 10²¹ V/m² where it is small."]}, "run_times": {"this_property": ["Our DFT code, r²SCAN+rVV10 single point with electric field gradients, 2 runs (4 atoms): 18 s (2,916 k-points) and 37 s (6,912 k-points) on 16 vCPUs (Intel Xeon).", "Our DFT code, r²SCAN+rVV10 single point (4 atoms, 1,372 k-points): 65 s on 4 vCPUs (Intel Xeon).", "Together these used 19 vCPU-minutes."]}}